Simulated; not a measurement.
{"subject": "A step of wet etching: the Si–O bond of Si(OSiH₃)₂(NH₂)–OSiH₃, attacked in water by HF with H₃O⁺, with 3 further water molecules", "context": "The cluster is a free molecule that stands for one site of silicon oxynitride, with no lattice to hold it. The etchant is met in acidified HF. Clusters and etchants are crossed systematically, so this needn't be a workable etch, and one step's rate isn't a film's etch rate.", "cluster_smiles": "N[Si:1](O[SiH3])(O[SiH3])[O:2][SiH3]", "etchant_smiles": "[FH:3].[OH3+]", "numbered_atoms": "1 is the centre, 2 leaves it, and 3 or an atom like it attacks. Protons on N, O, S and halogens are free to move, so the names are of the starting forms.", "total_charge": 1, "method": {"search": "A learned potential (OrbMol-v2), with a correction for the solvent that we fitted to DFT, searched at random for the complexes, intermediates and saddles, with protons passing directly or by way of the other molecules. It kept only paths on which the named etchant breaks the named bond, though a water may bind the centre too, and which leave the cluster's other bonds whole. So an attack by another of the molecules, on another bond or on a capping group may be faster. Most of that search ran on a quicker network that we taught to copy the potential, which then refined the lowest. All structures are closed shells, so no path by way of radicals, or of the solid's own electrons and holes, was searched.", "structures_and_vibrations": "B3LYP-D4 in PySCF, in a C-PCM continuum of water with SMD's radii (but at least 2 Å for metals), then converged the lowest candidates, followed each saddle downhill to both its ends by relaxations in short steps, and gave the vibrations, by differences of its forces. Its basis is def2-SVP on H to F, and def2-TZVP on heavier atoms without the main groups' f functions, with diffuse functions on N, chalcogens and halogens. Every structure, vibration and energy here is from DFT or beyond. ", "energies": "Final energies are single points by PySCF, in the def2-TZVPD basis with density fitting, in SMD's continuum of water at 25 °C, with SMD18's radii for Br and I and at least 2 Å for each metal. Elements past Kr have def2's scalar-relativistic core potentials, and there is no other relativity, no spin–orbit coupling and no counterpoise correction. The second continuum is C-PCM, with 1.2 times the van der Waals radii (1.32 Å for H, and at least 2.4 Å for metals) and no surface tensions. The values in a vacuum are on the same structures. There most ions with two or more negative charges don't bind their last electrons, which only the basis holds in. CCSD(T) is a composite estimate of its basis limit in a vacuum, with ωB97M-V's solvation energy added: Hartree–Fock in quadruple zeta, MP2's correlation extrapolated from triple and quadruple zeta (both by PySCF), and Psi4's DLPNO-CCSD(T) less its local MP2 in triple zeta, with its normal cut-offs, but for a tight one on pairs and looser ones on triples. The bases are jun-cc-pV(n+d)Z for H, B to F and Al to Cl, cc-pwCVnZ for the d block, and aug-cc-pwCVnZ less its highest diffuse shell for the heavier p block, with core potentials from Cu on. The d block's outer cores and the heavier p block's d shells are correlated, and other cores are frozen. On 14 small reactions of ours, the local approximation was 0.014 eV (0.6% of their mean size) from canonical CCSD(T) on average, and at most 0.04 eV (3%), and bound every complex a little too weakly.", "charges_and_bond_orders": "Charges, Wiberg's bond orders (both in intrinsic atomic orbitals) and frontier levels are ωB97M-V's in SMD. Atoms are numbered by their lines in that point's own structure, and angles are in degrees.", "free_energies": "A free energy adds to each method's energy the zero-point and thermal terms of a rigid rotor and harmonic oscillator, with Grimme's free-rotor entropy for soft modes, at 1 mol/L. Each state is the lowest arrangement that was found for it, with no symmetry number or entropy of conformers, so values are for one bond. Changes of conformer and of hydrogen bonds, the moves of protons away from an intermediate's centre or within the reactants' and products' complexes, and a metal's uptake of water are all taken to be fast.", "barriers_and_rates": "The barrier is the largest rise in free energy along the path, from the separate reactants, their complex, or any intermediate that is reached before that rise's top. B3LYP-D4, with estimated thermal terms, judges which minima off the path are so reached. But where such a minimum seemed deep enough to raise the barrier, and its way in lay within about 30 kJ/mol of that top, ωB97M-V at 25 °C settles it for all methods. Every method's barrier is along the path that is lowest by ωB97M-V, which needn't be its own lowest. Rates are Eyring's, with no tunnelling or recrossing. The continuum is that of pure water at 25 °C at every temperature, which is a rough stand-in for a hot or concentrated bath, and its own entropy is counted in the energy. Bringing molecules together costs a gas's entropy here, so a barrier from the separate reactants probably grows too fast with temperature, by roughly 15 kJ/mol in 100 K, and these rates give no reliable activation energy."}, "known_errors": "These calculations missed their check against measurements, in every method. On 31 measured rates of molecules in water, ωB97M-V's barriers are 13 kJ/mol (17%) off on average, which is over a hundredfold in rate. It orders 49 of 53 clearly different pairs of molecules' rates rightly, but its differences are about as far off as the measured ones are large. Against 19 etch rates of Si, Ge and their compounds, each taken as one site's barrier, it's 27 kJ/mol (30%) off, and orders only 16 of 21 clear pairs rightly, so it doesn't predict selectivities. Its 22 activation energies are 30 kJ/mol (51%) too low on average. No molecule tested an oxidation, fluoride's attack on Si, or any bond of Si or Ge but Si–O, and nothing tested HfO₂, ZrO₂, a low-k film or any III–V compound but AlN. For Si–O bonds, ωB97M-V's barriers are 13 kJ/mol (19%) too high on average for four methylsiloxanes with H₃O⁺ and OH⁻, but 30 (30%) too low against six etch rates of silica. In our own tests, three new searches in place of the one, with an earlier and less thorough way of following them up, moved 102 barriers by 4 kJ/mol (6%) on average, 13 of them by over 10, and by at most 26. Converging and vibrating the structures again in a triple-zeta basis on every atom moved 21 smaller cases' barriers by 1.2 kJ/mol (1.4%) on average, and by at most 4. The forces leave out the grid's response. Adding it, on a finer grid, moved 34 structures' free energies by 0.3 kJ/mol on average (0.4% of a typical barrier), and by at most 3.", "separate_reactants": {"about": "The zero of every level is the cluster alone at 1 mol/L, and the etchant together with its waters at 1 mol/L, each in the continuum. That leaves out the coming together of HF and H₃O⁺ from a dilute bath, whose free energy is +21 kJ/mol by ωB97M-V at 1 mol/L, from three waters round each.", "cluster": {"centre": "Si2", "centre's_charge": 1.9, "centre's_neighbours": [{"atoms": "Si2–O7", "group": "O(Si), which leaves", "length_ang": 1.636, "bond_order": 0.7, "charge": -1.02, "hydrogen_bonds_accepted": 0}, {"atoms": "Si2–N1", "group": "NH₂", "length_ang": 1.692, "bond_order": 0.84, "charge": -1.06, "hydrogen_bonds_accepted": 0, "angle_from_the_leaving_atom": 115}, {"atoms": "Si2–O3", "group": "O(Si)", "length_ang": 1.628, "bond_order": 0.72, "charge": -1.01, "hydrogen_bonds_accepted": 0, "angle_from_the_leaving_atom": 108}, {"atoms": "Si2–O5", "group": "O(Si)", "length_ang": 1.629, "bond_order": 0.72, "charge": -1.01, "hydrogen_bonds_accepted": 0, "angle_from_the_leaving_atom": 108}], "highest_filled_eV": -10.132, "lowest_empty_eV": 0.751}, "etchant_with_its_waters": {"molecules": "HF + H₃O⁺ + 3 H₂O", "highest_filled_eV": -12.274, "imaginary_modes_counted_as_real_per_cm": ["30i"]}}, "mechanism": "associative: the centre takes a new group, and the bond breaks afterwards", "lowest_path_found": [{"point": "the reactants' complex", "molecules": "Si₄H₁₂NO₃⁺ + HF + 4 H₂O", "free_energy_at_25_C_kJ_per_mol": {"ωB97M-V": -6.9, "PBE0-D3(BJ)": -8.2, "r²SCAN-D4": -5.8, "LC-ωPBE-D3(BJ)": -6.7, "ωB97M-V in C-PCM": -13.1}, "energy_without_thermal_terms_by_ωB97M-V_kJ_per_mol": -75.4, "centre": "Si2", "centre's_charge": 1.95, "centre's_neighbours": [{"atoms": "Si2–O7", "group": "O(Si), which leaves", "length_ang": 1.597, "bond_order": 0.79, "charge": -1.0, "hydrogen_bonds_accepted": 0}, {"atoms": "Si2–N1", "group": "NH₃", "length_ang": 1.804, "bond_order": 0.57, "charge": -0.82, "hydrogen_bonds_accepted": 0, "angle_from_the_leaving_atom": 106}, {"atoms": "Si2–O3", "group": "O(Si)", "length_ang": 1.597, "bond_order": 0.79, "charge": -1.0, "hydrogen_bonds_accepted": 0, "angle_from_the_leaving_atom": 113}, {"atoms": "Si2–O5", "group": "O(Si)", "length_ang": 1.606, "bond_order": 0.77, "charge": -1.0, "hydrogen_bonds_accepted": 0, "angle_from_the_leaving_atom": 112}], "imaginary_modes_counted_as_real_per_cm": ["7i"]}, {"point": "saddle 1", "what": "Between the two ends of its descents, Si2–F9 forms, H28 moves from O13 to O10 and H34 moves from F9 to O13.", "unstable_mode_per_cm": "209i", "that_mode_mostly_changes": ["F9–H34", "Si2–F9", "O13–H34"], "free_energy_at_25_C_kJ_per_mol": {"ωB97M-V": 1.2, "PBE0-D3(BJ)": 7.9, "r²SCAN-D4": 3.6, "LC-ωPBE-D3(BJ)": 4.0, "ωB97M-V in C-PCM": -0.6}, "energy_without_thermal_terms_by_ωB97M-V_kJ_per_mol": -76.9, "centre": "Si2", "centre's_charge": 1.91, "centre's_neighbours": [{"atoms": "Si2–O7", "group": "O(Si), which leaves", "length_ang": 1.607, "bond_order": 0.77, "charge": -1.0, "hydrogen_bonds_accepted": 0}, {"atoms": "Si2–N1", "group": "NH₃", "length_ang": 1.845, "bond_order": 0.53, "charge": -0.78, "hydrogen_bonds_accepted": 0, "angle_from_the_leaving_atom": 98}, {"atoms": "Si2–O3", "group": "O(Si)", "length_ang": 1.621, "bond_order": 0.74, "charge": -1.0, "hydrogen_bonds_accepted": 1, "angle_from_the_leaving_atom": 118}, {"atoms": "Si2–O5", "group": "O(Si)", "length_ang": 1.607, "bond_order": 0.77, "charge": -1.0, "hydrogen_bonds_accepted": 0, "angle_from_the_leaving_atom": 119}, {"atoms": "Si2–F9", "group": "F", "length_ang": 2.356, "bond_order": 0.15, "charge": -0.58, "hydrogen_bonds_accepted": 1, "angle_from_the_leaving_atom": 82}], "other_changing_bonds": [{"atoms": "F9–H34", "length_ang": 1.179, "bond_order": 0.37}, {"atoms": "O10–H28", "length_ang": 1.551, "bond_order": 0.18}, {"atoms": "O13–H28", "length_ang": 1.025, "bond_order": 0.66}, {"atoms": "O13–H34", "length_ang": 1.17, "bond_order": 0.46}]}, {"point": "intermediate 1", "what": "an adduct", "molecules": "Si₄H₁₂NO₃F + H₃O⁺ + 3 H₂O", "free_energy_at_25_C_kJ_per_mol": {"ωB97M-V": -42.5, "PBE0-D3(BJ)": -36.1, "r²SCAN-D4": -40.8, "LC-ωPBE-D3(BJ)": -40.1, "ωB97M-V in C-PCM": -35.8}, "energy_without_thermal_terms_by_ωB97M-V_kJ_per_mol": -130.2, "centre": "Si2", "centre's_charge": 1.89, "centre's_neighbours": [{"atoms": "Si2–O7", "group": "O(Si), which leaves", "length_ang": 1.668, "bond_order": 0.68, "charge": -1.0, "hydrogen_bonds_accepted": 1}, {"atoms": "Si2–N1", "group": "NH₃", "length_ang": 1.939, "bond_order": 0.45, "charge": -0.76, "hydrogen_bonds_accepted": 0, "angle_from_the_leaving_atom": 89}, {"atoms": "Si2–O3", "group": "O(Si)", "length_ang": 1.668, "bond_order": 0.68, "charge": -1.0, "hydrogen_bonds_accepted": 1, "angle_from_the_leaving_atom": 120}, {"atoms": "Si2–O5", "group": "O(Si)", "length_ang": 1.65, "bond_order": 0.7, "charge": -1.02, "hydrogen_bonds_accepted": 0, "angle_from_the_leaving_atom": 120}, {"atoms": "Si2–F9", "group": "F", "length_ang": 1.725, "bond_order": 0.48, "charge": -0.6, "hydrogen_bonds_accepted": 0, "angle_from_the_leaving_atom": 91}]}, {"point": "saddle 2", "what": "Between the two ends of its descents, Si2–O11 forms.", "unstable_mode_per_cm": "68i", "that_mode_mostly_changes": ["Si2–O11"], "free_energy_at_25_C_kJ_per_mol": {"ωB97M-V": -3.7, "PBE0-D3(BJ)": 6.9, "r²SCAN-D4": 0.3, "LC-ωPBE-D3(BJ)": 0.5, "ωB97M-V in C-PCM": -0.8}, "energy_without_thermal_terms_by_ωB97M-V_kJ_per_mol": -89.3, "centre": "Si2", "centre's_charge": 1.89, "centre's_neighbours": [{"atoms": "Si2–O7", "group": "O(Si), which leaves", "length_ang": 1.741, "bond_order": 0.57, "charge": -0.97, "hydrogen_bonds_accepted": 1}, {"atoms": "Si2–N1", "group": "NH₃", "length_ang": 1.952, "bond_order": 0.46, "charge": -0.75, "hydrogen_bonds_accepted": 0, "angle_from_the_leaving_atom": 167}, {"atoms": "Si2–O3", "group": "O(Si)", "length_ang": 1.654, "bond_order": 0.68, "charge": -1.02, "hydrogen_bonds_accepted": 0, "angle_from_the_leaving_atom": 100}, {"atoms": "Si2–O5", "group": "O(Si)", "length_ang": 1.652, "bond_order": 0.67, "charge": -1.01, "hydrogen_bonds_accepted": 0, "angle_from_the_leaving_atom": 91}, {"atoms": "Si2–F9", "group": "F", "length_ang": 1.666, "bond_order": 0.56, "charge": -0.59, "hydrogen_bonds_accepted": 0, "angle_from_the_leaving_atom": 89}, {"atoms": "Si2–O11", "group": "OH₂", "length_ang": 2.943, "bond_order": 0.06, "charge": -0.79, "hydrogen_bonds_accepted": 0, "angle_from_the_leaving_atom": 86}]}, {"point": "intermediate 2", "what": "an adduct", "molecules": "Si₄H₁₄NO₄F + H₃O⁺ + 2 H₂O", "free_energy_at_25_C_kJ_per_mol": {"ωB97M-V": -15.9, "PBE0-D3(BJ)": -4.7, "r²SCAN-D4": -13.8, "LC-ωPBE-D3(BJ)": -13.7, "ωB97M-V in C-PCM": -12.5}, "energy_without_thermal_terms_by_ωB97M-V_kJ_per_mol": -109.8, "centre": "Si2", "centre's_charge": 1.84, "centre's_neighbours": [{"atoms": "Si2–O7", "group": "O(Si), which leaves", "length_ang": 1.769, "bond_order": 0.53, "charge": -0.96, "hydrogen_bonds_accepted": 1}, {"atoms": "Si2–N1", "group": "NH₃", "length_ang": 1.95, "bond_order": 0.45, "charge": -0.75, "hydrogen_bonds_accepted": 0, "angle_from_the_leaving_atom": 174}, {"atoms": "Si2–O3", "group": "O(Si)", "length_ang": 1.72, "bond_order": 0.57, "charge": -1.03, "hydrogen_bonds_accepted": 0, "angle_from_the_leaving_atom": 92}, {"atoms": "Si2–O5", "group": "O(Si)", "length_ang": 1.706, "bond_order": 0.6, "charge": -1.02, "hydrogen_bonds_accepted": 0, "angle_from_the_leaving_atom": 97}, {"atoms": "Si2–F9", "group": "F", "length_ang": 1.689, "bond_order": 0.51, "charge": -0.63, "hydrogen_bonds_accepted": 0, "angle_from_the_leaving_atom": 89}, {"atoms": "Si2–O12", "group": "OH₂", "length_ang": 1.955, "bond_order": 0.36, "charge": -0.68, "hydrogen_bonds_accepted": 0, "angle_from_the_leaving_atom": 90}]}, {"point": "saddle 3", "what": "Between the two ends of its descents, H30 moves from O11 to O7.", "unstable_mode_per_cm": "344i", "that_mode_mostly_changes": ["O7–H30", "O11–H30"], "free_energy_at_25_C_kJ_per_mol": {"ωB97M-V": -23.3, "PBE0-D3(BJ)": -12.5, "r²SCAN-D4": -22.1, "LC-ωPBE-D3(BJ)": -22.7, "ωB97M-V in C-PCM": -21.1}, "energy_without_thermal_terms_by_ωB97M-V_kJ_per_mol": -106.2, "note": "By ωB97M-V, with the thermal terms, it lies under a neighbouring minimum, and so is no barrier from that side.", "centre": "Si2", "centre's_charge": 1.84, "centre's_neighbours": [{"atoms": "Si2–O7", "group": "O(Si), which leaves", "length_ang": 1.806, "bond_order": 0.49, "charge": -0.9, "hydrogen_bonds_accepted": 1}, {"atoms": "Si2–N1", "group": "NH₃", "length_ang": 1.94, "bond_order": 0.46, "charge": -0.75, "hydrogen_bonds_accepted": 0, "angle_from_the_leaving_atom": 173}, {"atoms": "Si2–O3", "group": "O(Si)", "length_ang": 1.701, "bond_order": 0.6, "charge": -1.03, "hydrogen_bonds_accepted": 0, "angle_from_the_leaving_atom": 93}, {"atoms": "Si2–O5", "group": "O(Si)", "length_ang": 1.703, "bond_order": 0.61, "charge": -1.02, "hydrogen_bonds_accepted": 0, "angle_from_the_leaving_atom": 96}, {"atoms": "Si2–F9", "group": "F", "length_ang": 1.706, "bond_order": 0.5, "charge": -0.62, "hydrogen_bonds_accepted": 0, "angle_from_the_leaving_atom": 88}, {"atoms": "Si2–O12", "group": "OH₂", "length_ang": 1.92, "bond_order": 0.39, "charge": -0.69, "hydrogen_bonds_accepted": 0, "angle_from_the_leaving_atom": 89}], "other_changing_bonds": [{"atoms": "O7–H30", "length_ang": 1.251, "bond_order": 0.36}, {"atoms": "O11–H30", "length_ang": 1.165, "bond_order": 0.46}], "other_imaginary_modes_counted_as_real_per_cm": ["14i"]}, {"point": "intermediate 3", "what": "an adduct", "molecules": "Si₄H₁₅NO₄F⁺ + 3 H₂O", "free_energy_at_25_C_kJ_per_mol": {"ωB97M-V": -25.8, "PBE0-D3(BJ)": -11.0, "r²SCAN-D4": -18.4, "LC-ωPBE-D3(BJ)": -22.5, "ωB97M-V in C-PCM": -31.2}, "energy_without_thermal_terms_by_ωB97M-V_kJ_per_mol": -114.4, "centre": "Si2", "centre's_charge": 1.85, "centre's_neighbours": [{"atoms": "Si2–O7", "group": "OH(Si), which leaves", "length_ang": 1.904, "bond_order": 0.39, "charge": -0.83, "hydrogen_bonds_accepted": 0}, {"atoms": "Si2–N1", "group": "NH₃", "length_ang": 1.928, "bond_order": 0.47, "charge": -0.75, "hydrogen_bonds_accepted": 0, "angle_from_the_leaving_atom": 88}, {"atoms": "Si2–O3", "group": "O(Si)", "length_ang": 1.699, "bond_order": 0.61, "charge": -1.02, "hydrogen_bonds_accepted": 0, "angle_from_the_leaving_atom": 178}, {"atoms": "Si2–O5", "group": "O(Si)", "length_ang": 1.703, "bond_order": 0.58, "charge": -1.02, "hydrogen_bonds_accepted": 0, "angle_from_the_leaving_atom": 83}, {"atoms": "Si2–F9", "group": "F", "length_ang": 1.679, "bond_order": 0.53, "charge": -0.63, "hydrogen_bonds_accepted": 0, "angle_from_the_leaving_atom": 85}, {"atoms": "Si2–O12", "group": "OH₂", "length_ang": 1.844, "bond_order": 0.45, "charge": -0.69, "hydrogen_bonds_accepted": 0, "angle_from_the_leaving_atom": 89}]}, {"point": "saddle 4", "what": "Between the two ends of its descents, Si2–O7 breaks.", "unstable_mode_per_cm": "47i", "that_mode_mostly_changes": ["Si2–O7"], "free_energy_at_25_C_kJ_per_mol": {"ωB97M-V": -13.5, "PBE0-D3(BJ)": -2.3, "r²SCAN-D4": -8.5, "LC-ωPBE-D3(BJ)": -8.6, "ωB97M-V in C-PCM": -19.1}, "energy_without_thermal_terms_by_ωB97M-V_kJ_per_mol": -92.6, "centre": "Si2", "centre's_charge": 1.92, "centre's_neighbours": [{"atoms": "Si2–O7", "group": "OH(Si), which leaves", "length_ang": 3.113, "bond_order": 0.03, "charge": -0.91, "hydrogen_bonds_accepted": 0}, {"atoms": "Si2–N1", "group": "NH₃", "length_ang": 1.923, "bond_order": 0.47, "charge": -0.76, "hydrogen_bonds_accepted": 0, "angle_from_the_leaving_atom": 78}, {"atoms": "Si2–O3", "group": "O(Si)", "length_ang": 1.637, "bond_order": 0.71, "charge": -1.02, "hydrogen_bonds_accepted": 0, "angle_from_the_leaving_atom": 171}, {"atoms": "Si2–O5", "group": "O(Si)", "length_ang": 1.642, "bond_order": 0.68, "charge": -1.02, "hydrogen_bonds_accepted": 0, "angle_from_the_leaving_atom": 71}, {"atoms": "Si2–F9", "group": "F", "length_ang": 1.637, "bond_order": 0.59, "charge": -0.59, "hydrogen_bonds_accepted": 0, "angle_from_the_leaving_atom": 66}, {"atoms": "Si2–O12", "group": "OH₂", "length_ang": 1.812, "bond_order": 0.48, "charge": -0.71, "hydrogen_bonds_accepted": 0, "angle_from_the_leaving_atom": 90}]}, {"point": "the products' complex", "molecules": "Si₃H₁₀NO₃F + SiH₄O + H₃O⁺ + 2 H₂O", "free_energy_at_25_C_kJ_per_mol": {"ωB97M-V": -30.9, "PBE0-D3(BJ)": -26.9, "r²SCAN-D4": -30.5, "LC-ωPBE-D3(BJ)": -28.9, "ωB97M-V in C-PCM": -28.2}, "energy_without_thermal_terms_by_ωB97M-V_kJ_per_mol": -113.4, "centre": "Si2", "centre's_charge": 1.9, "centre's_neighbours": [{"atoms": "Si2–O7", "group": "OH(Si), which leaves", "length_ang": 3.659, "bond_order": 0, "charge": -0.87, "hydrogen_bonds_accepted": 1}, {"atoms": "Si2–N1", "group": "NH₃", "length_ang": 1.946, "bond_order": 0.44, "charge": -0.76, "hydrogen_bonds_accepted": 0}, {"atoms": "Si2–O3", "group": "O(Si)", "length_ang": 1.642, "bond_order": 0.7, "charge": -1.01, "hydrogen_bonds_accepted": 0}, {"atoms": "Si2–O5", "group": "O(Si)", "length_ang": 1.649, "bond_order": 0.7, "charge": -1.02, "hydrogen_bonds_accepted": 0}, {"atoms": "Si2–F9", "group": "F", "length_ang": 1.734, "bond_order": 0.48, "charge": -0.59, "hydrogen_bonds_accepted": 1}, {"atoms": "Si2–O12", "group": "OH", "length_ang": 1.678, "bond_order": 0.68, "charge": -0.88, "hydrogen_bonds_accepted": 1}]}], "another_path": {"mechanism": "associative: the centre takes a new group, and the bond breaks afterwards", "points": ["the reactants' complex", "saddle 1", "intermediate 1", {"point": "saddle 5", "what": "Between the two ends of its descents, Si2–O7 breaks and H29 moves from O11 to O7.", "unstable_mode_per_cm": "124i", "that_mode_mostly_changes": ["Si2–O7"], "free_energy_at_25_C_kJ_per_mol": {"ωB97M-V": 2.8, "PBE0-D3(BJ)": 11.3, "r²SCAN-D4": 11.8, "LC-ωPBE-D3(BJ)": 9.0, "ωB97M-V in C-PCM": -3.6}, "energy_without_thermal_terms_by_ωB97M-V_kJ_per_mol": -74.2, "centre": "Si2", "centre's_charge": 1.96, "centre's_neighbours": [{"atoms": "Si2–O7", "group": "OH(Si), which leaves", "length_ang": 2.324, "bond_order": 0.18, "charge": -0.88, "hydrogen_bonds_accepted": 0}, {"atoms": "Si2–N1", "group": "NH₃", "length_ang": 1.806, "bond_order": 0.59, "charge": -0.8, "hydrogen_bonds_accepted": 0, "angle_from_the_leaving_atom": 79}, {"atoms": "Si2–O3", "group": "O(Si)", "length_ang": 1.603, "bond_order": 0.79, "charge": -1.0, "hydrogen_bonds_accepted": 0, "angle_from_the_leaving_atom": 83}, {"atoms": "Si2–O5", "group": "O(Si)", "length_ang": 1.609, "bond_order": 0.76, "charge": -1.0, "hydrogen_bonds_accepted": 0, "angle_from_the_leaving_atom": 80}, {"atoms": "Si2–F9", "group": "F", "length_ang": 1.632, "bond_order": 0.59, "charge": -0.6, "hydrogen_bonds_accepted": 0, "angle_from_the_leaving_atom": 175}], "other_changing_bonds": [{"atoms": "O7–H29", "length_ang": 1.024, "bond_order": 0.65}, {"atoms": "O11–H29", "length_ang": 1.548, "bond_order": 0.18}], "other_imaginary_modes_counted_as_real_per_cm": ["40i"]}, "the products' complex"]}, "net_reaction": {"about": "That bond's reaction with the neutral reagent, between separate molecules in the continuum with no explicit water, each at 1 mol/L but for water, which is pure. Against eight measured equilibria, ωB97M-V's net reactions are 28 kJ/mol (109%) too favourable for the four in which HF replaces a borate's OH, and 6 (47%) off on average for the rest. Against the NBS tables (Wagman et al., J. Phys. Chem. Ref. Data 11, Suppl. 2, 1982), ωB97M-V in SMD hydrates a lone HF 14 kJ/mol (43%) too weakly, and a water 4 kJ/mol (16%) too strongly, which by itself makes the side with HF too high.", "smiles": "F + N[Si](O[SiH3])(O[SiH3])O[SiH3] >> N[Si](F)(O[SiH3])O[SiH3] + O[SiH3]", "free_energy_at_25_C_kJ_per_mol": {"ωB97M-V": -33.0, "PBE0-D3(BJ)": -30.6, "r²SCAN-D4": -36.1, "LC-ωPBE-D3(BJ)": -28.5, "CCSD(T)": -32.5, "ωB97M-V in C-PCM": -30.9}, "energy_without_thermal_terms_by_ωB97M-V_kJ_per_mol": -24.6}, "other_saddles_or_held_points": {"about": "These are the structures' own B3LYP-D4 energies, with no thermal terms, above the reactants' complex. None is on the paths above.", "list": [{"between": ["intermediate 2", "an adduct"], "is_a_saddle": true, "energy_kJ_per_mol": 5.5, "changing_bonds_ang": ["O–H 1.22", "O–H 1.20"]}, {"between": ["intermediate 1", "an adduct"], "is_a_saddle": true, "energy_kJ_per_mol": 12.2, "changing_bonds_ang": ["O–H 1.17", "O–H 1.25"]}, {"between": ["the products' complex", "an adduct"], "is_a_saddle": true, "energy_kJ_per_mol": 19.4, "changing_bonds_ang": ["Si–O 2.28"]}]}, "starts_in_the_search": 10464, "series": ["Si(OSiH₃)₂R–OSiH₃, in which what changes is the group R on the centre", "Si(OSiH₃)₂(NH₂)–OSiH₃ with each etchant"], "structures_ang": {"the separate cluster": ["N -1.859 1.990 -0.010", "Si -0.806 0.667 -0.055", "O -1.361 -0.461 0.980", "Si -1.011 -1.556 2.158", "O -0.791 0.082 -1.576", "Si 0.101 -0.575 -2.793", "O 0.738 1.011 0.362", "Si 2.289 0.527 0.618", "H -1.778 2.722 -0.713", "H -2.137 2.381 0.888", "H 0.381 -1.358 2.633", "H -1.159 -2.925 1.611", "H -1.956 -1.360 3.281", "H -0.279 0.084 -4.063", "H 1.546 -0.365 -2.529", "H -0.181 -2.028 -2.878", "H 2.664 0.830 2.019", "H 2.416 -0.931 0.375", "H 3.183 1.264 -0.306"], "the reactants' complex": ["N -1.201 -0.461 -0.629", "Si -0.582 1.229 -0.746", "O -1.867 2.137 -1.016", "Si -2.796 3.501 -1.137", "O 0.135 1.538 0.657", "Si -0.006 2.122 2.209", "O 0.451 1.235 -1.964", "Si 1.932 1.096 -2.693", "F -1.608 -0.833 2.087", "O 0.443 -1.981 2.418", "O 0.357 -4.182 0.764", "O 2.362 -0.795 0.927", "O 0.976 -2.169 -1.018", "H -1.967 -0.656 -1.286", "H -0.437 -1.157 -0.827", "H -2.479 4.398 -0.003", "H -4.214 3.084 -1.089", "H -2.495 4.170 -2.423", "H 0.619 1.147 3.125", "H -1.436 2.322 2.532", "H 0.715 3.414 2.269", "H 2.029 2.152 -3.723", "H 2.991 1.265 -1.673", "H 2.024 -0.243 -3.315", "H -0.686 -1.348 2.250", "H 1.249 -2.442 -1.906", "H 0.385 -2.828 1.911", "H 1.165 -1.470 1.958", "H -0.497 -4.631 0.655", "H 0.996 -4.891 0.940", "H 2.198 0.153 0.810", "H -1.546 -0.666 0.334", "H 0.790 -2.994 -0.512", "H 2.000 -1.215 0.113"], "saddle 1": ["N 1.020 1.758 1.521", "Si -0.167 1.011 0.321", "O 0.859 0.784 -0.913", "Si 0.926 1.114 -2.547", "O -1.208 2.229 0.195", "Si -2.663 2.710 -0.440", "O -0.579 -0.270 1.199", "Si -1.841 -1.227 1.684", "F -1.683 0.046 -1.202", "O 0.687 -3.213 -0.653", "O 2.612 -1.407 -0.052", "O 2.684 -0.369 2.530", "O -1.186 -2.097 -2.024", "H 0.538 2.149 2.340", "H 1.571 2.523 1.114", "H -0.010 2.212 -2.869", "H 2.319 1.520 -2.835", "H 0.589 -0.106 -3.310", "H -3.745 1.804 0.003", "H -2.594 2.766 -1.915", "H -2.905 4.069 0.095", "H -1.514 -1.705 3.045", "H -3.088 -0.430 1.711", "H -1.987 -2.379 0.770", "H 2.194 -0.624 -0.452", "H 0.328 -3.593 0.164", "H 1.395 -2.575 -0.364", "H -0.433 -2.523 -1.475", "H 2.696 -1.159 0.896", "H 1.693 1.050 1.889", "H 2.228 -0.863 3.231", "H 3.556 -0.156 2.898", "H -0.861 -2.023 -2.937", "H -1.429 -1.026 -1.620"], "intermediate 1": ["N -1.231 1.734 0.516", "Si -0.482 0.642 -0.901", "O -1.360 -0.652 -0.322", "Si -1.593 -2.160 -0.996", "O -1.169 1.691 -1.974", "Si -1.257 1.821 -3.618", "O 1.039 0.949 -0.290", "Si 2.536 0.619 -0.949", "F 0.178 -0.322 -2.171", "O 1.852 -2.526 1.407", "O -1.852 -0.915 2.449", "O 0.641 -0.926 3.043", "O 1.380 1.455 2.454", "H -2.251 1.794 0.434", "H -0.879 2.696 0.467", "H -2.571 -2.839 -0.114", "H -2.146 -2.051 -2.363", "H -0.328 -2.931 -1.005", "H 0.093 1.979 -4.209", "H -2.064 3.028 -3.910", "H -1.921 0.633 -4.206", "H 2.778 -0.837 -1.035", "H 2.667 1.246 -2.283", "H 3.516 1.224 -0.016", "H -1.034 1.397 1.463", "H 1.480 -2.511 0.510", "H 2.783 -2.275 1.294", "H 1.337 1.424 1.473", "H -0.365 -0.955 2.832", "H 1.114 -1.549 2.388", "H 2.301 1.668 2.672", "H -1.838 -0.838 1.470", "H 0.968 0.029 2.849", "H -2.323 -1.741 2.643"], "saddle 2": ["N -1.209 0.193 -2.772", "Si -0.388 -0.647 -1.213", "O 0.950 -1.102 -2.071", "Si 2.520 -1.398 -1.672", "O -0.142 0.848 -0.554", "Si 0.184 2.443 -0.653", "O -0.037 -1.421 0.307", "Si -0.352 -2.986 0.769", "F -1.547 -1.811 -1.494", "O 2.674 1.323 1.919", "O -2.900 0.212 0.058", "O -1.747 1.410 2.428", "O 0.467 0.057 2.316", "H -2.106 0.629 -2.534", "H -1.404 -0.495 -3.506", "H 3.302 -1.434 -2.929", "H 3.044 -0.323 -0.791", "H 2.650 -2.699 -0.972", "H 1.624 2.652 -0.942", "H -0.618 3.070 -1.736", "H -0.156 3.088 0.636", "H 0.041 -3.944 -0.289", "H 0.463 -3.229 1.983", "H -1.784 -3.169 1.106", "H 3.026 1.075 1.047", "H 2.624 2.292 1.905", "H 0.305 -0.507 1.470", "H -2.249 1.280 3.250", "H -0.630 0.920 -3.202", "H -3.371 -0.578 0.358", "H -2.533 0.605 0.876", "H -1.666 2.373 2.326", "H 1.310 0.616 2.166", "H -0.344 0.657 2.412"], "intermediate 2": ["N -1.589 1.608 -1.682", "Si -0.498 0.690 -0.351", "O -1.710 0.972 0.836", "Si -2.198 2.269 1.703", "O 0.370 2.139 -0.105", "Si 1.743 2.582 0.652", "O 0.457 -0.310 0.752", "Si 0.036 -0.813 2.274", "F 0.456 0.150 -1.635", "O 2.165 -2.743 -1.984", "O 2.652 -1.221 -0.067", "O -1.591 -0.865 -0.807", "O -0.485 -3.183 -1.503", "H -1.852 2.551 -1.380", "H -2.456 1.111 -1.898", "H -3.330 1.843 2.562", "H -2.664 3.359 0.804", "H -1.124 2.814 2.570", "H 1.933 4.041 0.452", "H 2.927 1.870 0.095", "H 1.695 2.308 2.112", "H -0.130 0.316 3.218", "H -1.201 -1.629 2.252", "H 1.161 -1.660 2.741", "H -1.081 1.717 -2.565", "H 2.483 -1.868 -0.887", "H 1.210 -2.979 -1.866", "H 2.655 -3.579 -1.929", "H -0.586 -3.826 -0.781", "H 1.730 -0.823 0.243", "H -2.273 -1.067 -0.146", "H -0.971 -3.569 -2.252", "H -1.145 -1.724 -1.060", "H 3.211 -0.482 -0.367"], "saddle 3": ["N -1.926 2.067 -1.115", "Si -0.788 1.022 0.059", "O -0.218 0.094 -1.248", "Si 0.831 0.371 -2.470", "O 0.401 2.239 -0.028", "Si 1.779 2.671 0.725", "O 0.089 0.005 1.266", "Si -0.230 -0.105 2.909", "F -1.617 1.739 1.365", "O 0.909 -3.229 -1.081", "O 1.887 -1.449 0.576", "O -2.237 -0.237 0.093", "O -1.713 -2.740 -0.255", "H -2.396 2.825 -0.611", "H -2.657 1.505 -1.559", "H 0.444 1.575 -3.252", "H 0.803 -0.811 -3.368", "H 2.222 0.556 -1.982", "H 2.380 3.805 -0.022", "H 2.764 1.558 0.765", "H 1.525 3.107 2.124", "H 0.060 1.168 3.600", "H -1.632 -0.517 3.140", "H 0.685 -1.158 3.407", "H -1.391 2.509 -1.868", "H 1.578 -2.130 -0.100", "H 1.214 -4.135 -0.913", "H 1.056 -3.079 -2.030", "H -0.792 -2.926 -0.553", "H 1.014 -0.731 0.858", "H -2.845 -0.171 0.847", "H -1.815 -3.230 0.575", "H -2.005 -1.221 -0.040", "H 2.622 -0.945 0.186"], "intermediate 3": ["N 2.575 0.869 0.009", "Si 0.820 0.138 0.329", "O 1.489 -1.028 1.368", "Si 0.964 -1.931 2.623", "O 0.873 -0.821 -1.077", "Si 1.401 -2.322 -1.460", "O 0.134 1.448 -0.870", "Si -0.068 1.183 -2.535", "F 0.602 1.307 1.515", "O -2.148 -1.997 -0.962", "O -1.298 3.307 0.100", "O -0.914 -0.387 0.673", "O -2.598 1.428 1.648", "H 2.565 1.732 -0.543", "H 3.039 1.094 0.895", "H 2.147 -2.574 3.248", "H 0.029 -2.999 2.184", "H 0.276 -1.104 3.649", "H 1.029 -2.574 -2.874", "H 0.789 -3.368 -0.606", "H 2.879 -2.411 -1.332", "H 1.239 0.946 -3.175", "H -1.045 0.116 -2.821", "H -0.619 2.476 -3.007", "H 3.188 0.212 -0.482", "H -3.069 -2.163 -0.702", "H -2.204 -1.622 -1.856", "H -2.546 1.511 2.615", "H -3.537 1.267 1.456", "H -0.822 3.957 0.640", "H -1.395 -0.991 0.022", "H -1.837 2.778 0.734", "H -1.560 0.278 1.049", "H -0.380 2.246 -0.456"], "saddle 4": ["N 1.924 1.967 0.408", "Si 0.266 1.173 -0.156", "O -0.119 2.423 -1.140", "Si -1.336 2.863 -2.164", "O 1.094 -0.018 -0.924", "Si 1.855 -0.502 -2.295", "O 1.258 -0.892 1.952", "Si 1.597 -2.320 1.194", "F -0.248 1.465 1.371", "O -1.515 -1.891 -1.820", "O -2.833 -0.115 1.634", "O -1.277 0.244 -0.362", "O -0.983 -0.816 3.550", "H 2.571 2.140 -0.368", "H 1.787 2.864 0.886", "H -0.912 4.115 -2.830", "H -2.588 3.100 -1.407", "H -1.564 1.809 -3.180", "H 1.162 0.060 -3.480", "H 1.830 -1.980 -2.354", "H 3.262 -0.029 -2.281", "H 0.500 -2.756 0.294", "H 2.838 -2.112 0.416", "H 1.823 -3.401 2.191", "H 2.412 1.351 1.068", "H -1.398 -1.787 -2.778", "H -0.886 -2.584 -1.560", "H -1.145 -1.653 4.015", "H -0.916 -0.149 4.253", "H -2.242 -0.410 2.369", "H -1.312 -0.571 -0.959", "H -3.454 -0.846 1.489", "H -1.921 0.112 0.426", "H 0.470 -0.854 2.544"], "the products' complex": ["N 1.032 2.868 -0.311", "Si 1.407 0.974 -0.552", "O 0.875 0.708 0.978", "Si 0.375 -0.378 2.102", "O 2.982 1.387 -0.813", "Si 4.393 0.602 -1.153", "O -2.222 0.547 -0.750", "Si -3.061 1.560 0.274", "F 1.745 -0.701 -0.848", "O 0.117 -2.822 -1.211", "O -2.868 -2.646 1.825", "O 0.263 1.001 -1.778", "O -2.222 -2.034 -0.599", "H 1.259 3.414 -1.148", "H 0.053 3.065 -0.085", "H -1.079 -0.197 2.329", "H 1.103 -0.111 3.366", "H 0.630 -1.772 1.670", "H 4.309 -0.095 -2.460", "H 4.722 -0.378 -0.090", "H 5.455 1.633 -1.215", "H -3.850 0.682 1.165", "H -3.965 2.443 -0.501", "H -2.108 2.389 1.051", "H 1.591 3.258 0.454", "H 0.744 -2.080 -1.060", "H 0.422 -3.538 -0.631", "H -1.266 -2.365 -0.820", "H -2.446 -2.286 0.365", "H -2.223 -1.020 -0.661", "H 0.258 0.212 -2.343", "H -2.265 -3.294 2.224", "H -1.368 0.832 -1.165", "H -2.792 -1.857 2.388"], "saddle 5": ["N -0.329 -1.592 0.361", "Si -1.021 -0.874 -1.145", "O -2.351 -0.003 -0.939", "Si -2.948 1.504 -0.579", "O 0.055 -0.523 -2.287", "Si 0.742 -1.033 -3.711", "O -0.001 0.990 -0.206", "Si 1.092 1.908 -1.067", "F -1.661 -2.262 -1.718", "O -1.817 -0.764 2.648", "O -0.112 1.401 2.329", "O 2.460 -1.178 0.683", "O 2.441 0.586 2.840", "H -0.410 -2.617 0.353", "H -0.834 -1.270 1.219", "H -4.398 1.441 -0.863", "H -2.731 1.807 0.851", "H -2.311 2.526 -1.436", "H 1.595 -2.211 -3.438", "H 1.555 0.091 -4.220", "H -0.325 -1.384 -4.676", "H 1.449 3.073 -0.221", "H 0.472 2.373 -2.326", "H 2.319 1.132 -1.366", "H 0.688 -1.374 0.490", "H -0.724 0.682 2.600", "H -2.754 -0.572 2.484", "H -1.806 -1.343 3.427", "H -0.060 1.173 0.799", "H 0.788 1.110 2.625", "H 2.881 -0.794 -0.104", "H 2.919 -2.021 0.825", "H 2.603 0.088 3.655", "H 2.531 -0.072 2.113"]}, "run_times": ["search by a learned potential (OrbMol-v2) plus a model of solvation (34 atoms): 1,355 s on 32 vCPUs (AMD EPYC).", "convergence of saddles, with the descents to their ends, by B3LYP-D4 in C-PCM water, in PySCF, 8 runs (34 atoms): 437 to 1,043 s each on 16 vCPUs (AMD EPYC, Intel Xeon).", "relaxation of the lowest candidates by B3LYP-D4 in C-PCM water, in PySCF, 7 runs (34 atoms): 108 to 983 s each on 16 vCPUs (AMD EPYC, Intel Xeon).", "vibrations by B3LYP-D4 in C-PCM water, in PySCF, 10 runs (34 atoms): 729 to 1,275 s each on 32 vCPUs (AMD EPYC, Intel Xeon).", "def2-TZVPD single points in PySCF, in four functionals in SMD water, and in ωB97M-V also in C-PCM and a vacuum, 12 runs (34 atoms): 660 to 1,136 s each on 8 vCPUs (AMD EPYC).", "search by a learned potential (OrbMol-v2) plus a model of solvation, 3 runs (15 to 19 atoms): 150 to 392 s each on 16 vCPUs (AMD EPYC).", "relaxation of the lowest candidates by B3LYP-D4 in C-PCM water, in PySCF (19 atoms): 210 s on 8 vCPUs (AMD EPYC).", "vibrations by B3LYP-D4 in C-PCM water, in PySCF, 2 runs (15 to 19 atoms): 123 to 356 s each on 16 vCPUs (AMD EPYC).", "relaxation of the lowest candidates by B3LYP-D4 in C-PCM water, in PySCF, 4 runs (2 to 15 atoms): 12 to 225 s each on 4 vCPUs (AMD EPYC, Intel Xeon).", "vibrations by B3LYP-D4 in C-PCM water, in PySCF, 3 runs (2 to 15 atoms): 7 to 311 s each on 4 vCPUs (AMD EPYC).", "search by a learned potential (OrbMol-v2) plus a model of solvation, 2 runs (2 to 6 atoms): 11 to 18 s each on 4 vCPUs (AMD EPYC).", "def2-TZVPD single points in PySCF, in four functionals in SMD water, and in ωB97M-V also in C-PCM and a vacuum, 5 runs (2 to 19 atoms): 11 to 318 s each on 4 vCPUs (AMD EPYC)."]}